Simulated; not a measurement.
{"formula": "Pd8InGa2", "space_group": "C2/m", "property": "relaxed structure and formation energy", "method": {"name": "r²SCAN", "program": "dft", "known_error": "On alloys and other crystals with few anions or none in our tests, it missed measured formation enthalpies by 0.05 eV per atom and volumes by 1.5% on average. Its competing phases and elements may have used any of our builds. Put on one zero, their energies agreed within 0.13 meV per atom in nine of ten, but about one magnetic run in fifty ended in another state."}, "notes": ["A learned potential took the relaxation's first steps, and DFT finished it. No distortion of lower symmetry was looked for, except any that an order of spins or orbitals brings, so the crystal may be unstable against one.", "The hull is built from a list of measured and predicted phases of these elements, in the same method. Most of those were relaxed by a learned potential and then loosely by DFT, which in a few left the potential's cell as it was.", "In our tests the cohesive energies of 22 transition metals missed by 0.4 eV per atom on average, and a compound carries its elements' errors in proportion.", "The states at the Fermi level are averaged over about 0.1 eV.", "A label such as Pd1 counts that element's sites, in the structure's order.", "The formation energy is relative to fcc Pd (ferromagnetic in r²SCAN, unlike the real metal; the moments lower that metal by about 10 meV per Pd atom), tetragonal In and α-Ga.", "Our list of phases has no other structure of this formula, so none was compared."], "structure": {"cell": {"a": 13.875, "b": 4.06, "c": 6.33, "beta": 109.95}, "sites": [["Pd", "4i", 0.1026, 0, 0.474], ["Pd", "4i", 0.1786, 0, 0.9319], ["Pd", "4i", 0.3391, 0, 0.7639], ["Pd", "4i", 0.4611, 0, 0.2679], ["In", "2a", 0, 0, 0], ["Ga", "4i", 0.288, 0, 0.3349]], "relaxed_in": "r²SCAN", "before_relaxation": {"source": "a calculated one from the Alexandria database", "space_group": "C2/m", "cell": {"a": 13.957, "b": 4.113, "c": 6.4, "beta": 110.16}, "sites": [["Pd", "4i", 0.1025, 0, 0.4738], ["Pd", "4i", 0.1787, 0, 0.932], ["Pd", "4i", 0.3399, 0, 0.7656], ["Pd", "4i", 0.4608, 0, 0.2682], ["In", "2a", 0, 0, 0], ["Ga", "4i", 0.2875, 0, 0.3357]]}}, "values": {"formation_energy_eV_per_atom": -0.51, "energy_above_hull_meV_per_atom": 35, "cohesive_energy_eV_per_atom": 4.23, "band_gap_eV": 0.0, "states_at_fermi_level_per_eV_per_atom": 0.36, "unenhanced_sommerfeld_coefficient_mJ_per_K2_per_mol_of_atoms": 0.84, "density_g_per_cm3": 10.95, "volume_Å3_per_atom": 15.24, "magnetic_order": "none", "dimensions_of_bonding": 3, "is_polar": false, "nearest_neighbours_Å": {"Pd–Ga": 2.48, "Pd–In": 2.66}, "neighbours": {"Pd1": "3 Ga (2 at 2.58 and 1 at 2.99 Å), 8 Pd at 2.73 to 2.97 Å and 1 In at 2.85 Å", "Pd2": "3 Ga (1 at 2.48 and 2 at 2.78 Å), 1 In at 2.66 Å and 8 Pd at 2.73 to 2.87 Å [cuboctahedron]", "Pd3": "3 Ga (1 at 2.56 and 2 at 2.62 Å), 7 Pd at 2.78 to 3.06 Å and 2 In at 3.01 Å", "Pd4": "1 Ga at 2.58 Å, 9 Pd at 2.76 to 3.06 Å and 2 In at 2.81 Å [cuboctahedron]", "In": "12 Pd at 2.66 to 3.01 Å [cuboctahedron]", "Ga": "10 Pd at 2.48 to 2.99 Å"}, "shortest_distances_of_other_pairs_Å": {"Ga–Ga": 3.33, "In–Ga": 3.83}, "lowest_mixture_of_other_formulas": [{"formula": "Pd13Ga5", "space_group": "C2/m", "share_of_atoms": 0.545, "formation_energy_eV_per_atom": -0.558, "structure_is_from": "the Materials Project"}, {"formula": "Pd3In", "space_group": "I4/mmm", "share_of_atoms": 0.364, "formation_energy_eV_per_atom": -0.503, "structure_is_from": "the Materials Project"}, {"formula": "Pd2Ga", "space_group": "Pnma", "share_of_atoms": 0.091, "formation_energy_eV_per_atom": -0.645, "structure_is_from": "the Materials Project"}], "energy_above_that_mixture_meV_per_atom": 35}, "notes_on_the_results": {"notes": ["No lower state came from starting with parallel spins."]}, "run_times": {"relaxation_and_ground_state": ["The learned potential PET-MAD, first guess at the structure, which DFT may not use (11 atoms): 17 s on 4 vCPUs (AMD EPYC).", "r²SCAN single point, 2 runs (11 atoms): 11 s (200 k-points, light settings) and 18 s (72 k-points, spin-polarised) on 4 vCPUs (AMD EPYC).", "r²SCAN single point, 3 runs (11 atoms): from 9 s (200 k-points, spin-polarised, light settings) to 15 s (560 k-points) on 16 vCPUs (AMD EPYC), summing to 34 s.", "r²SCAN relaxation, 2 runs (11 atoms): 15 s (243 k-points, 6 steps) and 25 s (560 k-points, 5 steps) on 16 vCPUs (AMD EPYC).", "r²SCAN single point with band energies (11 atoms, 300 k-points, bands at 348 k-points): 23 s on 16 vCPUs (AMD EPYC).", "Together these used 29 vCPU-minutes."]}}